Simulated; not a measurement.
{"formula": "Ba2CdGa7", "space_group": "P-4m2", "property": "Bader charges", "method": {"name": "r²SCAN, with Bader's analysis of the density", "program": "our DFT code", "known_error": "In our tests on over 100 crystals, our DFT code's and VASP's mean charges of an element differed by 0.01 e in the median, and by about 0.3 e at most, in perchlorates, where our DFT code's match a calculation with all the electrons."}, "notes": ["Sites are numbered by element in the order of the structure's list, and are given only where an element's atoms differ by 0.05 e or more.", "A Bader charge is not an oxidation state: in a salt it's usually smaller, and in an alloy it also counts how the atoms share the space.", "Our own script averages the atoms' charges, and gives any maximum of the density on a bond between two like atoms of a non-metal or metalloid to those atoms.", "Electrons between the atoms, as in an electride, count as an atom's unless the density has a maximum there."], "values": {"mean_charges_e": {"Ba": 1.21, "Cd": -0.17, "Ga": -0.32}, "charges_of_unlike_sites_e": {"Ga1": -0.23, "Ga2": -0.24, "Ga3": -0.22, "Ga4": -0.38, "Ga5": -0.4}, "mean_basin_volumes_Å3": {"Ba": 26.4, "Cd": 23.4, "Ga": 22.0}}, "structure": {"cell": {"a": 4.583, "c": 10.952}, "sites": [["Ba", "2g", 0, 0.5, 0.2569], ["Cd", "1a", 0, 0, 0], ["Ga", "1b", 0.5, 0.5, 0], ["Ga", "1c", 0.5, 0.5, 0.5], ["Ga", "1d", 0, 0, 0.5], ["Ga", "2g", 0, 0.5, 0.6258], ["Ga", "2g", 0, 0.5, 0.8637]], "relaxed_in": "r²SCAN", "starting_structure": "a calculated one from the Alexandria database"}, "ground_state": {"method": "r²SCAN", "program": "our DFT code", "energy_above_hull_meV_per_atom": 8, "magnetic_order": "none"}, "run_times": {"this_property": ["Our DFT code, r²SCAN single point with Bader charges (10 atoms, 384 k-points): 54 s on 4 vCPUs (Intel Xeon)."]}}